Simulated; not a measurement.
{"formula": "C12H6Cl2N4O5", "space_group": "P-1", "property": "effective masses", "method": {"name": "r²SCAN+rVV10 without spin–orbit coupling or phonons, as the bare bands' conductivity masses, averaged over each edge's carriers at 300 K", "program": "The DFT code and BoltzTraP2 26.3.1"}, "notes": ["A carrier's mass is the harmonic mean over directions.", "The distance to the next band is the least at one k-point, among the states within 0.1 eV of the edge.", "Values are capped at 50 mₑ. A heavier mass is only rough, and the interpolation's noise can make it far too light.", "Coordinates of k are in the reciprocal axes of the conventional cell.", "The remaining notes are on the crystal's structure and ground state.", "In a crystal of molecules, the gap in r²SCAN+rVV10 was typically 35 to 45% narrower than by G₀W₀ in our tests."], "structure": {"cell": {"a": 8.039, "b": 9.47, "c": 9.959, "alpha": 80.56, "beta": 69.63, "gamma": 72.9}, "sites": [["C", "2i", 0.0839, 0.0701, 0.1356], ["C", "2i", 0.0852, 0.2708, 0.9565], ["C", "2i", 0.1018, 0.7121, 0.0149], ["C", "2i", 0.1019, 0.9149, 0.8364], ["C", "2i", 0.1003, 0.7067, 0.5096], ["C", "2i", 0.1751, 0.8225, 0.4287], ["C", "2i", 0.1804, 0.1592, 0.0314], ["C", "2i", 0.175, 0.6089, 0.6059], ["C", "2i", 0.1956, 0.8056, 0.9137], ["C", "2i", 0.3324, 0.8336, 0.454], ["C", "2i", 0.335, 0.6216, 0.6204], ["C", "2i", 0.4149, 0.7345, 0.5449], ["H", "2i", 0.1103, 0.5219, 0.6642], ["H", "2i", 0.1559, 0.3436, 0.8763], ["H", "2i", 0.1708, 0.9893, 0.7575], ["H", "2i", 0.3262, 0.1421, 0.0105], ["H", "2i", 0.3399, 0.7929, 0.8958], ["H", "2i", 0.4617, 0.2529, 0.4427], ["O", "2i", 0.0872, 0.2801, 0.6254], ["O", "2i", 0.1536, 0.3866, 0.4108], ["O", "2i", 0.3115, 0.0791, 0.3736], ["O", "2i", 0.3497, 0.9031, 0.1587], ["O", "2i", 0.4198, 0.0674, 0.6434], ["N", "2i", 0.059, 0.3207, 0.5106], ["N", "2i", 0.0852, 0.9226, 0.3431], ["N", "2i", 0.1823, 0.9566, 0.2162], ["N", "2i", 0.4136, 0.9575, 0.3885], ["Cl", "2i", 0.2202, 0.5715, 0.1069], ["Cl", "2i", 0.4363, 0.4967, 0.7336]], "relaxed_in": "r²SCAN+rVV10", "starting_structure": "a measured one from the Crystallography Open Database"}, "values": {"electron_mass_mₑ": 6.7, "electron_masses_by_direction_mₑ": {"along [110]": 4.0, "at 17° from [1−11]": 5.7, "at 23° from [1−1−1]": "over 50"}, "electron_density_of_states_mass_mₑ": 8.2, "effective_density_of_conduction_states_at_300_K_per_cm3": 5.9e+20, "conduction_bottom_at": "near k = (0.21, −0.24, 0.24)", "distance_to_the_next_conduction_band_eV": 0.01, "hole_mass_mₑ": 6.7, "hole_masses_by_direction_mₑ": {"at 13° from [1−10]": 3.0, "at 18° from the normal to the ab plane": 10, "at 18° from [110]": "over 50"}, "hole_density_of_states_mass_mₑ": 7.0, "effective_density_of_valence_states_at_300_K_per_cm3": 4.7e+20, "valence_top_at": "zone-boundary point k = (0, 0.5, 0.5)", "distance_to_the_next_valence_band_eV": 0.02}, "ground_state": {"method": "r²SCAN+rVV10", "program": "dft", "energy_above_hull_meV_per_atom": 569, "magnetic_order": "none"}, "notes_on_the_results": {"notes": ["Electrons, whose edge lies at a point near k = (0.21, −0.24, 0.24): 3.98 mₑ along [110], 5.66 at 17° from [1−11] and 60 at 23° from [1−1−1], with a harmonic mean of 6.74. Their density-of-states mass, with all bands and valleys, is 8.17 mₑ. At the edge's own wavevector, the next band lies 0.15 eV higher. Among the states within 0.1 eV of the edge, that vertical distance falls to about 0.01 eV.", "Holes, whose edge lies at the zone-boundary point k = (0, 0.5, 0.5): 3.03 mₑ at 13° from [1−10], 10.0 at 18° from the normal to the ab plane and 60 at 18° from [110], with a harmonic mean of 6.72. Their density-of-states mass, with all bands and valleys, is 7.04 mₑ. At the edge's own wavevector, the next band lies 0.11 eV lower. Among the states within 0.1 eV of the edge, that vertical distance falls to about 0.02 eV."], "on_the_method": {"known_error": "We have no test on crystals of molecules or on bands as narrow as its electrons' and holes', whose masses depend strongly on the functional, and whose real carriers often hop as small polarons."}}, "run_times": {"this_property": ["r²SCAN+rVV10 single point with band energies, 6 runs (58 atoms, 18 k-points): from 12 s (bands at 1 k-point) to 2.0 min (bands at 296 k-points) on 16 vCPUs (Intel Xeon), summing to 7.9 min.", "BoltzTraP2, band interpolation and Boltzmann transport (58 atoms, 7 bands, 426 irreducible k-points): 3 s on 4 vCPUs (AMD EPYC).", "Together these used 2.1 vCPU-hours."]}}